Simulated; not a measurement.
{"material": "amorphous Al₂O₃ on Si₃Ge", "family": "amorphous insulators on silicon, germanium and other cubic channels", "design": {"channel": "Si3Ge", "host": "Al", "guest": null, "share": 0.2, "nitrogen": 0}, "what": "one periodic stack of amorphous Al₂O₃ and Si₃Ge(001), with two interfaces", "formula": "Al56Ge24O100Si64", "method": "A stack is periodic, with two abrupt interfaces on Si₃Ge(001), and has no native oxide, interlayer, hydrogen or fixed charge. The insulator has just enough extra anions to take the electrons of the faces' cut bonds. The channel is an unstrained, ordered cell of eight atoms, and not a random alloy. The insulator was melted and quenched between the faces by the learned potential PET-MAD, with every mass set to 25 u, under restraints that keep the channel whole, its back bonds free of anions, the anions apart and the film unpolarised. Then r²SCAN relaxed it for up to about eight steps at one k-point, with the channel's inner planes held, and lined up the two sides by the potentials at their atoms. The insulator's edges are medians over 6 cells of the glass alone, which PET-MAD quenched and r²SCAN relaxed. They are from PBE0 with 1/ε∞ of exact exchange, in one snapshot of PET-MAD's zero-point and 300 K vibrations. The channel's edges are HSE06's at r²SCAN's lattice, with the valence edge raised as spin–orbit coupling raises r²SCAN's. The code is our DFT code, but for the channel's lattice and spin–orbit shift and the glass's ε∞, which are VASP's.", "check_against_measurements": {"summary": "This method failed its check, against internal photoemission from one group on 12 channels and photoemission from seven groups on silicon. Between channels, a change in the insulator's conduction edge over the channel's valence edge was 0.68 eV off (root mean square), where 0.5 was allowed and predicting no change gives 0.70. A change of insulator was 0.69 eV off for electrons, against 0.64, and 0.87 for holes, against 0.92. Without silica, both were about twice as far off as predicting no change. Against internal photoemission, the conduction edges of insulators other than silica lay 0.5 eV too low on silicon, on average, and 0.5 eV too high on germanium. Barriers for holes were 0.7 eV too high on average, and Al₂O₃'s and HfO₂'s on silicon 0.9 to 2.3 eV too high. Nine of the alloy channels weren't compared, SiGe among them. The channel's gap, which the barrier for electrons subtracts, is unchecked, as are the density, the permittivity and the bonds.", "properties": {}}, "caveats": ["The potential feels no long-range field, and it sets where the ions near the interface end up, and so the interface's dipole. Melting eight pairs again in r²SCAN moved their mean barriers by up to 0.7 eV, and the standard errors leave that out.", "A stack has a gap if r²SCAN gives it over 0.3 eV at its one k-point. The others are averaged in, and the mean is unsound if they are the majority.", "By our own rule, a cell is partly crystallised if its cations' strongest Bragg peak is over half a perfect crystal's. Glassy ones have 0.15 to 0.4 of it, and some lie between.", "The hybrid's gaps of these glasses can miss those of real films by about 2 eV either way. Silica's is 9.9 eV against a measured 8.9 (Afanas'ev and Stesmans, 2000)."], "against_photoemission": "This very pair wasn't compared. In the check's Al₂O₃ on Si, the insulator's conduction edge over the channel's valence edge is 1.37 eV below the median of 4 series of measurements (whose values span 0.6 eV), and the barrier for holes is 1.87 eV above the median of 6 series of measurements (whose values span 1.0 eV). This design may miss by another amount.", "this_stack": {"electron_barrier_ev": null, "hole_barrier_ev": null, "r2scan_gap_at_one_k_point_ev": 0.766}, "mean_of_all_stacks": {"electron_barrier_ev": null, "hole_barrier_ev": null, "percent_with_a_gap": 90.0}, "partly_crystallised": false, "strongest_bragg_peak_of_the_cations": 0.158, "mean_atom_of_the_channel_faces": {"bonds_to_insulator_anions": 1.938, "bonds_to_insulator_cations": 0.0, "bonds_along_the_face": 0.0, "share_with_under_four_bonds": 0.062}, "largest_force_left_ev_angstrom": 0.09, "quench_ps": 13.8, "structure_from_learned_potential": {"lattice_angstrom": [[10.99, 0.0, 0.0], [0.0, 10.99, 0.0], [0.0, 0.0, 31.217]], "sites_fractional": [["Si", 0.9779, 0.9859, 0.4408], ["Si", 0.2856, 0.2822, 0.4279], ["Si", 0.014, 0.5323, 0.4437], ["Si", 0.2336, 0.7241, 0.4441], ["Si", 0.5345, 0.0202, 0.4422], ["Si", 0.7551, 0.209, 0.4474], ["Si", 0.4694, 0.4865, 0.4539], ["Si", 0.7795, 0.7761, 0.4384], ["Ge", 0.1132, 0.3781, 0.399], ["Si", 0.3908, 0.1232, 0.3967], ["Ge", 0.1275, 0.8732, 0.4009], ["Si", 0.3801, 0.6236, 0.401], ["Ge", 0.6329, 0.3755, 0.4101], ["Si", 0.8759, 0.1201, 0.3936], ["Ge", 0.6279, 0.8749, 0.3963], ["Si", 0.8826, 0.633, 0.3955], ["Si", 0.9987, 0.248, 0.3522], ["Ge", 0.2521, 0.001, 0.3544], ["Si", 0.0056, 0.7544, 0.3518], ["Ge", 0.2537, 0.5025, 0.3535], ["Si", 0.5099, 0.26, 0.355], ["Ge", 0.7497, 0.9996, 0.3498], ["Si", 0.499, 0.7479, 0.3541], ["Ge", 0.749, 0.4996, 0.3561], ["Si", 0.1236, 0.1264, 0.3081], ["Si", 0.3764, 0.3736, 0.3081], ["Si", 0.1236, 0.6264, 0.3081], ["Si", 0.3764, 0.8736, 0.3081], ["Si", 0.6236, 0.1264, 0.3081], ["Si", 0.8764, 0.3736, 0.3081], ["Si", 0.6236, 0.6264, 0.3081], ["Si", 0.8764, 0.8736, 0.3081], ["Si", 0.9986, 0.0014, 0.265], ["Si", 0.2514, 0.2486, 0.265], ["Si", 0.9986, 0.5014, 0.265], ["Si", 0.2514, 0.7486, 0.265], ["Si", 0.4986, 0.0014, 0.265], ["Si", 0.7514, 0.2486, 0.265], ["Si", 0.4986, 0.5014, 0.265], ["Si", 0.7514, 0.7486, 0.265], ["Ge", 0.1236, 0.3736, 0.221], ["Si", 0.3764, 0.1264, 0.221], ["Ge", 0.1236, 0.8736, 0.221], ["Si", 0.3764, 0.6264, 0.221], ["Ge", 0.6236, 0.3736, 0.221], ["Si", 0.8764, 0.1264, 0.221], ["Ge", 0.6236, 0.8736, 0.221], ["Si", 0.8764, 0.6264, 0.221], ["Si", 0.9986, 0.2486, 0.176], ["Ge", 0.2514, 0.0014, 0.176], ["Si", 0.9986, 0.7486, 0.176], ["Ge", 0.2514, 0.5014, 0.176], ["Si", 0.4986, 0.2486, 0.176], ["Ge", 0.7514, 0.0014, 0.176], ["Si", 0.4986, 0.7486, 0.176], ["Ge", 0.7514, 0.5014, 0.176], ["Si", 0.1236, 0.1264, 0.132], ["Si", 0.3764, 0.3736, 0.132], ["Si", 0.1236, 0.6264, 0.132], ["Si", 0.3764, 0.8736, 0.132], ["Si", 0.6236, 0.1264, 0.132], ["Si", 0.8764, 0.3736, 0.132], ["Si", 0.6236, 0.6264, 0.132], ["Si", 0.8764, 0.8736, 0.132], ["Si", 0.0044, 0.9999, 0.089], ["Si", 0.2416, 0.2537, 0.0908], ["Si", 0.0008, 0.5042, 0.0871], ["Si", 0.2589, 0.7424, 0.0882], ["Si", 0.5036, 0.9967, 0.0892], ["Si", 0.7545, 0.2491, 0.0891], ["Si", 0.5058, 0.5001, 0.0903], ["Si", 0.7539, 0.7457, 0.087], ["Ge", 0.1261, 0.3783, 0.0425], ["Si", 0.369, 0.1261, 0.053], ["Ge", 0.1364, 0.8747, 0.0465], ["Si", 0.3987, 0.6276, 0.0448], ["Ge", 0.6286, 0.3758, 0.0457], ["Si", 0.8906, 0.1367, 0.0464], ["Ge", 0.6277, 0.8691, 0.0423], ["Si", 0.883, 0.6299, 0.0402], ["Si", 0.9864, 0.2722, 0.9979], ["Ge", 0.2823, 0.9859, 0.0016], ["Si", 0.9934, 0.7829, 0.0027], ["Ge", 0.2992, 0.4726, 0.0043], ["Si", 0.4821, 0.2538, 0.0122], ["Ge", 0.7744, 0.998, 0.0046], ["Si", 0.4944, 0.7641, 0.9941], ["Ge", 0.7719, 0.4799, 0.9956], ["O", 0.8653, 0.5482, 0.662], ["O", 0.4631, 0.1405, 0.7447], ["Al", 0.1141, 0.2298, 0.5986], ["O", 0.7378, 0.5249, 0.938], ["O", 0.233, 0.0348, 0.7733], ["Al", 0.7992, 0.8522, 0.7587], ["Al", 0.7945, 0.6571, 0.9102], ["Al", 0.2529, 0.3254, 0.8351], ["O", 0.3727, 0.2212, 0.8243], ["O", 0.4918, 0.5318, 0.8941], ["Al", 0.8961, 0.417, 0.7525], ["Al", 0.6999, 0.3094, 0.8116], ["Al", 0.8552, 0.6434, 0.7075], ["Al", 0.2413, 0.7971, 0.5418], ["Al", 0.6541, 0.8418, 0.6731], ["O", 0.9699, 0.5875, 0.575], ["O", 0.8231, 0.7537, 0.8049], ["Al", 0.8995, 0.3926, 0.8392], ["O", 0.9353, 0.6613, 0.8797], ["O", 0.7201, 0.9354, 0.634], ["Al", 0.3972, 0.1694, 0.6908], ["O", 0.3315, 0.9271, 0.5545], ["Al", 0.0815, 0.7899, 0.6799], ["O", 0.0494, 0.4772, 0.9449], ["O", 0.0905, 0.7107, 0.8086], ["O", 0.3672, 0.3782, 0.759], ["Al", 0.6561, 0.4352, 0.5705], ["Al", 0.596, 0.1431, 0.9346], ["O", 0.6652, 0.9059, 0.7826], ["O", 0.9963, 0.3266, 0.8726], ["Al", 0.7135, 0.7113, 0.5352], ["O", 0.5435, 0.1438, 0.986], ["O", 0.6112, 0.2898, 0.9171], ["O", 0.1291, 0.1694, 0.545], ["Al", 0.9484, 0.25, 0.6911], ["O", 0.6121, 0.4893, 0.6829], ["Al", 0.8445, 0.2359, 0.5954], ["Al", 0.2062, 0.9719, 0.6479], ["Al", 0.9462, 0.6596, 0.8225], ["O", 0.9807, 0.2455, 0.634], ["O", 0.5325, 0.7569, 0.8303], ["Al", 0.2266, 0.7349, 0.8498], ["O", 0.6381, 0.1185, 0.4579], ["Al", 0.5431, 0.9889, 0.7548], ["O", 0.2086, 0.6105, 0.8848], ["O", 0.4206, 0.143, 0.5602], ["Al", 0.2572, 0.4218, 0.6486], ["Al", 0.6858, 0.8043, 0.8326], ["Al", 0.2676, 0.6604, 0.6267], ["O", 0.5401, 0.7311, 0.947], ["Al", 0.0838, 0.3432, 0.9171], ["O", 0.9308, 0.3219, 0.5559], ["Al", 0.6158, 0.5055, 0.741], ["O", 0.2555, 0.0289, 0.8641], ["Al", 0.4925, 0.9198, 0.5353], ["O", 0.9268, 0.9275, 0.7466], ["O", 0.6779, 0.6923, 0.8767], ["O", 0.0319, 0.1454, 0.7259], ["O", 0.816, 0.8144, 0.5637], ["O", 0.4727, 0.9536, 0.4818], ["O", 0.2125, 0.5358, 0.7496], ["O", 0.8332, 0.1121, 0.6831], ["Al", 0.9043, 0.4761, 0.5392], ["O", 0.1294, 0.6205, 0.454], ["O", 0.8461, 0.2205, 0.4868], ["O", 0.8769, 0.8812, 0.4535], ["O", 0.0356, 0.0788, 0.8238], ["O", 0.2769, 0.305, 0.6897], ["O", 0.6172, 0.1814, 0.8218], ["O", 0.3876, 0.8633, 0.9944], ["Al", 0.5122, 0.7036, 0.8894], ["Al", 0.3308, 0.0688, 0.8167], ["O", 0.5545, 0.7612, 0.5452], ["Al", 0.6742, 0.0869, 0.6617], ["O", 0.8493, 0.307, 0.7925], ["O", 0.6186, 0.9758, 0.7039], ["O", 0.7554, 0.3797, 0.6129], ["Al", 0.5821, 0.0457, 0.8481], ["O", 0.1228, 0.8383, 0.8751], ["Al", 0.7627, 0.9818, 0.5807], ["O", 0.9086, 0.9026, 0.9954], ["O", 0.0598, 0.9499, 0.6717], ["O", 0.7787, 0.5414, 0.7436], ["O", 0.3663, 0.3737, 0.4571], ["O", 0.4705, 0.9955, 0.8124], ["O", 0.7606, 0.7705, 0.7102], ["Al", 0.9952, 0.579, 0.6303], ["O", 0.9851, 0.7407, 0.6357], ["O", 0.2126, 0.3487, 0.6041], ["O", 0.0242, 0.0532, 0.4828], ["O", 0.2236, 0.8063, 0.6443], ["O", 0.1599, 0.2843, 0.789], ["O", 0.6173, 0.3035, 0.5463], ["O", 0.3199, 0.6747, 0.5728], ["Al", 0.5751, 0.1645, 0.5672], ["O", 0.06, 0.7359, 0.9554], ["O", 0.0584, 0.2278, 0.9561], ["O", 0.5995, 0.373, 0.7738], ["O", 0.7046, 0.9457, 0.8642], ["Al", 0.091, 0.9966, 0.8651], ["O", 0.3969, 0.3512, 0.9864], ["O", 0.5306, 0.1727, 0.662], ["O", 0.555, 0.7302, 0.6575], ["O", 0.9602, 0.9677, 0.8994], ["Al", 0.9641, 0.7582, 0.5778], ["O", 0.5035, 0.0484, 0.8992], ["Al", 0.355, 0.9607, 0.9037], ["O", 0.2685, 0.0132, 0.9471], ["O", 0.0347, 0.3791, 0.722], ["O", 0.8327, 0.8018, 0.929], ["Al", 0.3269, 0.4934, 0.8922], ["O", 0.5432, 0.5402, 0.5909], ["O", 0.4305, 0.868, 0.7468], ["Al", 0.1393, 0.6782, 0.7565], ["Al", 0.7556, 0.4286, 0.6652], ["Al", 0.3512, 0.5292, 0.7813], ["Al", 0.2759, 0.0866, 0.5603], ["O", 0.8851, 0.088, 0.5656], ["Al", 0.0958, 0.1344, 0.7778], ["Al", 0.1991, 0.3712, 0.7394], ["O", 0.2057, 0.0909, 0.6128], ["Al", 0.4694, 0.2686, 0.7799], ["Al", 0.4624, 0.6263, 0.549], ["O", 0.3685, 0.803, 0.8861], ["O", 0.2855, 0.7618, 0.4902], ["Al", 0.6336, 0.4367, 0.9007], ["Al", 0.4546, 0.7473, 0.7829], ["O", 0.313, 0.6945, 0.8012], ["O", 0.7264, 0.7158, 0.4808], ["O", 0.751, 0.5475, 0.5452], ["O", 0.8184, 0.3396, 0.7054], ["O", 0.3074, 0.0259, 0.6884], ["O", 0.1916, 0.8046, 0.7262], ["Al", 0.2865, 0.9302, 0.7339], ["O", 0.9547, 0.4906, 0.4876], ["O", 0.7365, 0.413, 0.8547], ["O", 0.9439, 0.5094, 0.8031], ["O", 0.4954, 0.6009, 0.7603], ["O", 0.2857, 0.5441, 0.9528], ["Al", 0.1395, 0.5987, 0.936], ["O", 0.1479, 0.5558, 0.6451], ["O", 0.3301, 0.4674, 0.8334], ["O", 0.478, 0.5431, 0.5018], ["O", 0.2348, 0.3511, 0.8923], ["Al", 0.8034, 0.9509, 0.9091], ["Al", 0.949, 0.0202, 0.7043], ["Al", 0.9922, 0.8042, 0.907], ["O", 0.7332, 0.0459, 0.9472], ["Al", 0.5236, 0.5819, 0.6465], ["O", 0.3667, 0.5481, 0.651], ["O", 0.7054, 0.1493, 0.6075], ["O", 0.6205, 0.005, 0.553], ["Al", 0.9686, 0.1602, 0.5209], ["O", 0.8632, 0.349, 0.9871], ["O", 0.0075, 0.6809, 0.7191], ["O", 0.094, 0.8148, 0.5568]]}, "structure_after_r2scan": {"lattice_angstrom": [[10.99, 0.0, 0.0], [0.0, 10.99, 0.0], [0.0, 0.0, 31.217]], "sites_fractional": [["Si", 0.9681, 0.983, 0.4381], ["Si", 0.2776, 0.2832, 0.425], ["Si", 0.0047, 0.531, 0.4416], ["Si", 0.2258, 0.7202, 0.4418], ["Si", 0.5242, 0.0207, 0.439], ["Si", 0.7434, 0.2095, 0.4435], ["Si", 0.4625, 0.4855, 0.4504], ["Si", 0.77, 0.7739, 0.4357], ["Ge", 0.1011, 0.3735, 0.3992], ["Si", 0.3843, 0.1256, 0.3944], ["Ge", 0.123, 0.8734, 0.4008], ["Si", 0.3746, 0.6232, 0.3996], ["Ge", 0.6271, 0.3764, 0.4097], ["Si", 0.8686, 0.1191, 0.3921], ["Ge", 0.6192, 0.8737, 0.395], ["Si", 0.8765, 0.6328, 0.394], ["Si", 0.994, 0.2443, 0.3511], ["Ge", 0.2491, 0.9988, 0.3533], ["Si", 0.0035, 0.7531, 0.3514], ["Ge", 0.2493, 0.4981, 0.3534], ["Si", 0.5084, 0.2596, 0.3539], ["Ge", 0.7458, 0.996, 0.3488], ["Si", 0.495, 0.7452, 0.3525], ["Ge", 0.7465, 0.4976, 0.3551], ["Si", 0.1236, 0.1264, 0.3081], ["Si", 0.3764, 0.3736, 0.3081], ["Si", 0.1236, 0.6264, 0.3081], ["Si", 0.3764, 0.8736, 0.3081], ["Si", 0.6236, 0.1264, 0.3081], ["Si", 0.8764, 0.3736, 0.3081], ["Si", 0.6236, 0.6264, 0.3081], ["Si", 0.8764, 0.8736, 0.3081], ["Si", 0.9986, 0.0014, 0.265], ["Si", 0.2514, 0.2486, 0.265], ["Si", 0.9986, 0.5014, 0.265], ["Si", 0.2514, 0.7486, 0.265], ["Si", 0.4986, 0.0014, 0.265], ["Si", 0.7514, 0.2486, 0.265], ["Si", 0.4986, 0.5014, 0.265], ["Si", 0.7514, 0.7486, 0.265], ["Ge", 0.1236, 0.3736, 0.221], ["Si", 0.3764, 0.1264, 0.221], ["Ge", 0.1236, 0.8736, 0.221], ["Si", 0.3764, 0.6264, 0.221], ["Ge", 0.6236, 0.3736, 0.221], ["Si", 0.8764, 0.1264, 0.221], ["Ge", 0.6236, 0.8736, 0.221], ["Si", 0.8764, 0.6264, 0.221], ["Si", 0.9986, 0.2486, 0.176], ["Ge", 0.2514, 0.0014, 0.176], ["Si", 0.9986, 0.7486, 0.176], ["Ge", 0.2514, 0.5014, 0.176], ["Si", 0.4986, 0.2486, 0.176], ["Ge", 0.7514, 0.0014, 0.176], ["Si", 0.4986, 0.7486, 0.176], ["Ge", 0.7514, 0.5014, 0.176], ["Si", 0.1236, 0.1264, 0.132], ["Si", 0.3764, 0.3736, 0.132], ["Si", 0.1236, 0.6264, 0.132], ["Si", 0.3764, 0.8736, 0.132], ["Si", 0.6236, 0.1264, 0.132], ["Si", 0.8764, 0.3736, 0.132], ["Si", 0.6236, 0.6264, 0.132], ["Si", 0.8764, 0.8736, 0.132], ["Si", 0.0022, 0.0001, 0.0882], ["Si", 0.2393, 0.2544, 0.0904], ["Si", 0.9993, 0.5046, 0.0862], ["Si", 0.2548, 0.744, 0.0885], ["Si", 0.5016, 0.9982, 0.0892], ["Si", 0.7526, 0.2503, 0.0886], ["Si", 0.503, 0.5015, 0.0897], ["Si", 0.7516, 0.7474, 0.0868], ["Ge", 0.1202, 0.3755, 0.0408], ["Si", 0.3636, 0.124, 0.0529], ["Ge", 0.1308, 0.8713, 0.0446], ["Si", 0.3886, 0.6265, 0.0447], ["Ge", 0.6213, 0.3734, 0.0448], ["Si", 0.8847, 0.1346, 0.045], ["Ge", 0.6233, 0.8699, 0.0419], ["Si", 0.8765, 0.6294, 0.0389], ["Si", 0.9762, 0.2711, 0.9965], ["Ge", 0.2782, 0.9833, 0.0014], ["Si", 0.9835, 0.7825, 0.0003], ["Ge", 0.2911, 0.4729, 0.0024], ["Si", 0.4724, 0.2535, 0.0112], ["Ge", 0.7683, 0.9967, 0.0028], ["Si", 0.487, 0.7614, 0.9963], ["Ge", 0.7619, 0.478, 0.9949], ["O", 0.833, 0.545, 0.6581], ["O", 0.4356, 0.1337, 0.7415], ["Al", 0.0822, 0.2266, 0.5965], ["O", 0.7207, 0.5168, 0.936], ["O", 0.2062, 0.0271, 0.7719], ["Al", 0.7661, 0.8462, 0.756], ["Al", 0.7681, 0.6533, 0.9096], ["Al", 0.2247, 0.3203, 0.8322], ["O", 0.3397, 0.2121, 0.8215], ["O", 0.4712, 0.5242, 0.8931], ["Al", 0.8633, 0.4083, 0.7495], ["Al", 0.6684, 0.3067, 0.8091], ["Al", 0.8227, 0.6376, 0.7042], ["Al", 0.2191, 0.7963, 0.5388], ["Al", 0.6224, 0.8361, 0.6697], ["O", 0.9427, 0.5864, 0.5715], ["O", 0.7861, 0.7439, 0.8012], ["Al", 0.8714, 0.3821, 0.8363], ["O", 0.905, 0.6565, 0.8759], ["O", 0.6899, 0.9302, 0.631], ["Al", 0.3681, 0.1631, 0.6883], ["O", 0.3078, 0.9295, 0.5499], ["Al", 0.0504, 0.7859, 0.6759], ["O", 0.028, 0.4785, 0.9398], ["O", 0.0496, 0.6931, 0.8019], ["O", 0.3366, 0.3666, 0.7561], ["Al", 0.6302, 0.4312, 0.5661], ["Al", 0.5815, 0.1387, 0.9332], ["O", 0.6366, 0.9056, 0.78], ["O", 0.9751, 0.3227, 0.8687], ["Al", 0.6899, 0.7066, 0.5314], ["O", 0.5324, 0.1441, 0.9845], ["O", 0.5969, 0.2829, 0.914], ["O", 0.1026, 0.1677, 0.5431], ["Al", 0.9168, 0.2417, 0.6888], ["O", 0.5813, 0.4829, 0.6795], ["Al", 0.8141, 0.2334, 0.5917], ["Al", 0.1752, 0.9689, 0.6457], ["Al", 0.905, 0.6489, 0.8189], ["O", 0.9487, 0.2371, 0.6315], ["O", 0.5058, 0.7419, 0.825], ["Al", 0.1726, 0.7109, 0.8399], ["O", 0.6305, 0.1149, 0.4548], ["Al", 0.5123, 0.9824, 0.7527], ["O", 0.1899, 0.6074, 0.8816], ["O", 0.3895, 0.153, 0.5596], ["Al", 0.2254, 0.4191, 0.6461], ["Al", 0.6519, 0.7992, 0.8303], ["Al", 0.2397, 0.6579, 0.6235], ["O", 0.5383, 0.7065, 0.9524], ["Al", 0.061, 0.3418, 0.914], ["O", 0.905, 0.3212, 0.5542], ["Al", 0.5839, 0.4996, 0.7376], ["O", 0.2346, 0.0141, 0.8648], ["Al", 0.4682, 0.9135, 0.5309], ["O", 0.897, 0.9163, 0.7442], ["O", 0.6514, 0.6937, 0.8764], ["O", 0.0021, 0.1377, 0.7244], ["O", 0.7894, 0.8127, 0.5598], ["O", 0.4578, 0.954, 0.4777], ["O", 0.1831, 0.5265, 0.7446], ["O", 0.8022, 0.1046, 0.6822], ["Al", 0.8816, 0.4732, 0.5357], ["O", 0.122, 0.6165, 0.452], ["O", 0.8342, 0.2242, 0.483], ["O", 0.8671, 0.8785, 0.4507], ["O", 0.016, 0.0722, 0.8228], ["O", 0.2455, 0.2993, 0.6864], ["O", 0.5829, 0.1796, 0.8178], ["O", 0.3897, 0.8689, 0.9879], ["Al", 0.4942, 0.697, 0.8955], ["Al", 0.3025, 0.0577, 0.8167], ["O", 0.5308, 0.757, 0.5405], ["Al", 0.6441, 0.0802, 0.6595], ["O", 0.8175, 0.2974, 0.7897], ["O", 0.5854, 0.9684, 0.7008], ["O", 0.7249, 0.3753, 0.6096], ["Al", 0.5563, 0.0432, 0.8461], ["O", 0.0949, 0.8251, 0.8684], ["Al", 0.7326, 0.9805, 0.5782], ["O", 0.9023, 0.9032, 0.991], ["O", 0.0286, 0.946, 0.669], ["O", 0.747, 0.5344, 0.7398], ["O", 0.358, 0.3749, 0.4534], ["O", 0.4442, 0.9907, 0.8106], ["O", 0.7285, 0.7647, 0.7071], ["Al", 0.9642, 0.5776, 0.6271], ["O", 0.955, 0.7395, 0.6315], ["O", 0.1775, 0.3475, 0.6018], ["O", 0.0099, 0.05, 0.4808], ["O", 0.1936, 0.8038, 0.6407], ["O", 0.1293, 0.2795, 0.7863], ["O", 0.597, 0.296, 0.5429], ["O", 0.2969, 0.6741, 0.5701], ["Al", 0.545, 0.1626, 0.5661], ["O", 0.0444, 0.7343, 0.9519], ["O", 0.0413, 0.2277, 0.9532], ["O", 0.5686, 0.3687, 0.7707], ["O", 0.6801, 0.9419, 0.8615], ["Al", 0.0708, 0.987, 0.8635], ["O", 0.3895, 0.352, 0.9847], ["O", 0.4994, 0.164, 0.6579], ["O", 0.5257, 0.7242, 0.6525], ["O", 0.9386, 0.9584, 0.8962], ["Al", 0.9384, 0.7567, 0.5736], ["O", 0.4846, 0.0518, 0.8977], ["Al", 0.3424, 0.958, 0.9061], ["O", 0.2517, 0.0165, 0.9476], ["O", 0.0028, 0.3707, 0.7192], ["O", 0.8114, 0.7964, 0.9277], ["Al", 0.307, 0.4883, 0.8891], ["O", 0.5168, 0.5347, 0.5872], ["O", 0.399, 0.8616, 0.7448], ["Al", 0.1073, 0.6675, 0.7503], ["Al", 0.7253, 0.4232, 0.662], ["Al", 0.3218, 0.5185, 0.7767], ["Al", 0.2491, 0.0877, 0.5585], ["O", 0.8549, 0.0858, 0.5613], ["Al", 0.0693, 0.1279, 0.776], ["Al", 0.168, 0.3615, 0.7363], ["O", 0.176, 0.0871, 0.6104], ["Al", 0.4411, 0.2586, 0.7782], ["Al", 0.438, 0.6229, 0.5455], ["O", 0.3784, 0.8075, 0.8943], ["O", 0.2752, 0.7575, 0.4887], ["Al", 0.6134, 0.4312, 0.8997], ["Al", 0.4218, 0.7379, 0.7799], ["O", 0.276, 0.6876, 0.7962], ["O", 0.7115, 0.7141, 0.4775], ["O", 0.7264, 0.5423, 0.5408], ["O", 0.7873, 0.3332, 0.7019], ["O", 0.2758, 0.0209, 0.6865], ["O", 0.1595, 0.7985, 0.7227], ["Al", 0.2559, 0.9236, 0.7318], ["O", 0.94, 0.4913, 0.485], ["O", 0.7105, 0.4089, 0.8519], ["O", 0.9094, 0.4995, 0.7995], ["O", 0.4598, 0.5931, 0.7547], ["O", 0.2686, 0.5383, 0.9498], ["Al", 0.1242, 0.5963, 0.9338], ["O", 0.118, 0.5557, 0.6418], ["O", 0.3051, 0.4619, 0.8297], ["O", 0.4673, 0.5393, 0.4989], ["O", 0.2118, 0.3484, 0.8891], ["Al", 0.7812, 0.9441, 0.9064], ["Al", 0.9183, 0.0128, 0.703], ["Al", 0.9675, 0.7957, 0.9039], ["O", 0.7181, 0.0411, 0.9452], ["Al", 0.4944, 0.5751, 0.6427], ["O", 0.3373, 0.5426, 0.6469], ["O", 0.6785, 0.144, 0.6054], ["O", 0.5884, 0.0035, 0.5513], ["Al", 0.9469, 0.155, 0.5181], ["O", 0.8528, 0.3479, 0.9854], ["O", 0.9769, 0.6727, 0.7136], ["O", 0.07, 0.8095, 0.552]]}, "definitions": "The barrier for holes is the channel's valence edge less the insulator's, and that for electrons is the insulator's conduction edge less the channel's. By our own rule, the glass's valence edge passes over one filled level for every 20 anions, which in oxides usually puts it 0.2 to 0.7 eV under the highest, and with nitrogen can put it further. Its conduction edge passes over up to as many empty levels that are spread over fewer than ten atoms.", "notes_on_the_results": {"why_null": "On silicon, melts by this potential put the conduction edges of Al₂O₃, AlN and ZrO₂ 0.9 to 1.7 eV below those from internal photoemission. Si₃Ge wasn't compared, but its faces are mostly silicon, so its barriers are left null too where the cations are mostly Al or mostly Zr."}, "run_times": ["r²SCAN and HSE06 on the channel's crystal in our DFT code (8 atoms): 120 s on 16 vCPUs (Intel Xeon).", "melt, quench and vibrations of the glass with PET-MAD, 6 runs (125 atoms): 1,840 to 2,189 s each on 4 vCPUs (Intel Xeon).", "r²SCAN relaxation of the glass in our DFT code, 6 runs (125 atoms): 111 to 282 s each on 16 vCPUs (AMD EPYC, Intel Xeon).", "levels of the glass in our DFT code, once with HSE06 and twice with dielectric-dependent PBE0, 6 runs (125 atoms): 141 to 354 s each on 16 vCPUs (AMD EPYC, Intel Xeon).", "melt and quench of the insulator on the channel with PET-MAD, 10 runs (244 atoms): 630 to 5,012 s each on 16 vCPUs (AMD EPYC, Intel Xeon).", "r²SCAN relaxation of the stack in our DFT code, 10 runs (244 atoms): 83 to 312 s each on 16 vCPUs (AMD EPYC, Intel Xeon)."]}